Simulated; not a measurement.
{"formula": "Li2CrOsO6", "space_group": "P2_1/c", "property": "relaxed structure and formation energy", "method": {"name": "r²SCAN", "program": "dft", "known_error": "On oxides and halides in our tests, it missed measured formation enthalpies by 0.07 eV per atom and volumes by 1% on average. Its competing phases and elements may have used any of our builds. Put on one zero, their energies agreed within 0.13 meV per atom in nine of ten, but about one magnetic run in fifty ended in another state."}, "notes": ["A learned potential took the relaxation's first steps, and DFT finished it. No distortion of lower symmetry was looked for, except any that an order of spins or orbitals brings, so the crystal may be unstable against one.", "The values with spin–orbit coupling rest on a further run, with no atom moved and the spins started along c. All the others leave it out.", "The hull is built from a list of measured and predicted phases of these elements, in the same method. Most of those were relaxed by a learned potential and then loosely by DFT, which in a few left the potential's cell as it was.", "In our tests the cohesive energies of 22 transition metals missed by 0.4 eV per atom on average, and a compound carries its elements' errors in proportion.", "A label such as O1 counts that element's sites, in the structure's order.", "Our list of phases has no other structure of this formula, so none was compared.", "Without a U, r²SCAN can turn an insulating oxide or halide with moments into a metal.", "The magnetic orders were compared without spin–orbit coupling, which is strong on Os, and can change which is lowest.", "r²SCAN can give a metal moments that are too large, or that the real one lacks, and can choose the wrong order."], "caution": "Some of these results are doubtful; see the notes after them.", "structure": {"cell": {"a": 4.993, "b": 5.134, "c": 8.794, "beta": 124.42}, "sites": [["Li", "4e", 0.247, 0.0375, 0.7495], ["Cr", "2a", 0, 0, 0], ["Os", "2d", 0.5, 0, 0.5], ["O", "4e", 0.142, 0.0416, 0.2525], ["O", "4e", 0.2385, 0.6795, 0.0572], ["O", "4e", 0.3857, 0.1847, 0.06]], "relaxed_in": "r²SCAN", "before_relaxation": {"source": "a calculated one from the Alexandria database", "space_group": "P2_1/c", "cell": {"a": 5.095, "b": 5.255, "c": 8.97, "beta": 124.52}, "sites": [["Li", "4e", 0.2515, 0.0374, 0.749], ["Cr", "2a", 0, 0, 0], ["Os", "2d", 0.5, 0, 0.5], ["O", "4e", 0.1397, 0.0383, 0.256], ["O", "4e", 0.2458, 0.6806, 0.0574], ["O", "4e", 0.3867, 0.1927, 0.0609]]}}, "values": {"formation_energy_eV_per_atom": -1.779, "energy_above_hull_meV_per_atom": 66, "cohesive_energy_eV_per_atom": 4.96, "band_gap_eV": 0.0, "states_at_fermi_level_per_eV_per_atom": 0.17, "unenhanced_sommerfeld_coefficient_mJ_per_K2_per_mol_of_atoms": 0.41, "density_g_per_cm3": 6.29, "volume_Å3_per_atom": 9.3, "magnetic_order": "antiferromagnetic", "kind_of_order_is_decided_in_this_method": true, "net_moment_μB_per_formula_unit": 0.0, "formation_energy_with_spin_orbit_eV_per_atom": -1.783, "band_gap_with_spin_orbit_eV": 0.0, "states_at_fermi_level_with_spin_orbit_per_eV_per_atom": 0.22, "dimensions_of_bonding": 3, "is_polar": false, "nearest_neighbours_Å": {"Os–O": 1.88, "Cr–O": 1.92, "Li–O": 1.97}, "neighbours": {"Li": "8 O (4 at 1.97 to 2.23 and 4 at 2.51 to 2.58 Å) [2 more O at 3.02 to 3.09 Å]", "Cr": "6 O (4 at 1.92 and 2 at 1.93 Å) [CrO₆ octahedron]", "Os": "6 O (2 at 1.88 and 4 at 1.89 Å) [OsO₆ octahedron]", "O1": "1 Os at 1.89 Å, 1 Cr at 1.92 Å and 2 Li at 1.97 and 2.23 Å", "O2": "1 Os at 1.88 Å, 1 Cr at 1.92 Å and 3 Li (1 at 2.00, 1 at 2.51 and 1 at 2.58 Å)", "O3": "1 Os at 1.89 Å, 1 Cr at 1.93 Å and 3 Li (1 at 2.00, 1 at 2.52 and 1 at 2.57 Å)"}, "shortest_distances_of_other_pairs_Å": {"Li–Cr": 2.99, "Li–Os": 2.99, "Li–Li": 3.56, "Cr–Os": 3.58}, "lowest_mixture_of_other_formulas": [{"formula": "Li2CrO4", "space_group": "R-3", "share_of_atoms": 0.42, "formation_energy_eV_per_atom": -2.143, "structure_is_from": "the Materials Project"}, {"formula": "LiOsO3", "space_group": "R3c", "share_of_atoms": 0.4, "formation_energy_eV_per_atom": -1.517, "structure_is_from": "the Materials Project"}, {"formula": "Cr2OsO6", "space_group": "P4_2/mnm", "share_of_atoms": 0.18, "formation_energy_eV_per_atom": -1.879, "structure_is_from": "our own calculations"}], "energy_above_that_mixture_meV_per_atom": 66}, "notes_on_the_results": {"notes": ["The states at the Fermi level are averaged over about 0.1 eV. Its bands overlap so little that this average may be what gives it most of them, so they and the Sommerfeld coefficient are only rough.", "Through its 8 O, Li shares faces with 1 Cr and 1 Os, edges with 4 Li, 2 Cr and 2 Os, and corners with 6 Li, 1 Cr and 1 Os. Through its 6 O, Cr shares faces with 2 Li, edges with 4 Li, and corners with 2 Li and 6 Os. Through its 6 O, Os shares faces with 2 Li, edges with 4 Li, and corners with 2 Li and 6 Cr.", "The formation energy is relative to bcc Li, antiferromagnetic bcc Cr, hcp Os and O₂ molecules.", "Against the structure on which the magnetic orders were first compared, the lowest one's relaxation shifts atoms by up to 0.05 Å.", "It has no gap, as the valence and conduction bands overlap, by at least 0.17 eV.", "With spin–orbit coupling it has no gap, as the valence and conduction bands overlap by at least 0.23 eV. Without it there is none, as they overlap by at least 0.17 eV. The two overlaps come from different k-points, so a change in them needn't all be the coupling's."]}, "run_times": {"relaxation_and_ground_state": ["The learned potential PET-OMat, first guess at the structure, which DFT may not use (20 atoms): 11 s on 4 vCPUs (AMD EPYC).", "r²SCAN single point (20 atoms, 60 k-points, spin-polarised): 1.9 min on 4 vCPUs (AMD EPYC).", "r²SCAN relaxation, 10 runs: from 11 s (20 atoms, 192 k-points, 8 steps) to 2.9 min (40 atoms, 96 k-points, spin-polarised, 7 steps) on 16 vCPUs, summing to 8.4 min.", "r²SCAN single point (20 atoms, 150 k-points, light settings): 7 s on 4 vCPUs (AMD EPYC).", "r²SCAN single point, 36 runs (spin-polarised): from 5 s (20 atoms, 150 k-points, light settings) to 1.9 min (40 atoms, 256 k-points) on 16 vCPUs, summing to 11 min.", "r²SCAN single point with band energies, 2 runs (20 atoms, 512 k-points, spin-polarised): 29 s (bands at 74 k-points) and 49 s (bands at 594 k-points) on 16 vCPUs (AMD EPYC).", "r²SCAN single point with density of states (20 atoms, 96 k-points, 768-point k-mesh for the density of states, spin-polarised): 19 s on 16 vCPUs (AMD EPYC).", "r²SCAN+SOC single point with density of states (20 atoms, 96 k-points, 768-point k-mesh for the density of states): 87 s on 16 vCPUs (Intel Xeon).", "r²SCAN+SOC single point with band energies (20 atoms, 96 k-points, bands at 19 k-points): 15 s on 16 vCPUs (AMD EPYC).", "Together these used 6.3 vCPU-hours."]}}